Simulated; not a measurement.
{"formula": "Ni2SiO4", "space_group": "Fd-3m", "property": "relaxed structure and ground state", "method": {"name": "PBE+U (U = 6.2 eV on Ni)", "program": "dft", "in_general": "The crystal is relaxed with density functional theory in a plane-wave PAW code, using PBE+U, with spin. That is PBE, a GGA functional, with Dudarev's U of 2.4 eV on V, 2.8 eV on Cr, 3.9 eV on Mn, 3.5 eV on Fe, 3.32 eV on Co, 6.2 eV on Ni, 4.38 eV on Mo and 6.2 eV on W. DFT starts from a learned potential's guess (PET-MAD or PET-OMat) where that lies near the starting structure, and from the starting structure too where the guess goes far. A few collinear magnetic orders are tried wherever a moment survives, and the relaxation keeps the starting symmetry unless such an order, or an order of the orbitals, lowers it. All this is at 0 K, for perfectly ordered crystals, without zero-point energy, spin–orbit coupling or long-range dispersion forces. Each U acts on the metal's d orbitals, made orthogonal to its neighbours' orbitals. The values are those that Wang et al. use (2021, Sci. Rep. 11, 15496), but we refitted V's, Cr's and Fe's to measured enthalpies, since theirs act on other orbitals and are too strong on these. With a U the d electrons can settle in several states, so the DFT code searches for the lowest within the cell. Where its orbitals have less symmetry than the crystal, the atoms are free to follow.", "caveats": ["The reference energies of O₂, F₂, Cl₂ and each metal with a U, and most values of U, were fitted to measured formation enthalpies, which may have included this crystal's."]}, "structure": {"origin_choice": 2, "cell": {"a": 8.164}, "sites": [["Ni", "16c", 0, 0, 0], ["Si", "8b", 0.375, 0.375, 0.375], ["O", "32e", 0.2567, 0.2567, 0.2567]], "relaxed_in": "PBE+U (U = 6.2 eV on Ni)", "starting_structure": "a measured one from the Crystallography Open Database", "before_relaxation": {"space_group": "Fd-3m", "origin_choice": 2, "cell": {"a": 8.045}, "sites": [["Ni", "16c", 0, 0, 0], ["Si", "8b", 0.375, 0.375, 0.375], ["O", "32e", 0.2561, 0.2561, 0.2561]]}}, "values": {"volume_Å3_per_atom": 9.72, "density_g_per_cm3": 5.11, "formation_energy_eV_per_atom": -2.003, "band_gap_eV": 3.57, "least_direct_gap_eV": 3.59, "magnetic_order": "antiferromagnetic", "net_spin_moment_μB_per_formula_unit": 0.0, "largest_atomic_spin_moment_μB": 1.72}, "measured": ["Measured at 293 K: a = 8.045 Å (Yamanaka, Physics and Chemistry of Minerals, 1986; COD 9005817). That crystal was made under high pressure. The relaxed volume is 4.5% larger. In the measured cell, the relaxed fractional coordinates put every atom within 0.01 Å of its measured place."], "notes_on_the_results": {"notes": ["Relaxed Ni₂SiO₄: space group Fd-3m, 14 atoms in the primitive cell, 9.72 Å³ per atom, 5.11 g/cm³", "Neighbours: Ni has 6 O at 2.10 Å [NiO₆ octahedron]. Si has 4 O at 1.67 Å [SiO₄ tetrahedron]. O has 1 Si at 1.67 Å and 3 Ni at 2.10 Å. The shortest Ni–Ni distance is 2.89 Å, Ni–Si 3.38 Å and Si–Si 3.54 Å.", "Formation energy: −2.003 eV per atom, from Ni's fitted energy, Si (space group Fd-3m) and O₂'s fitted energy.", "Magnetism: antiferromagnetic, with no net moment. Spins are opposed in 1/3 of the Ni–Ni pairs at 2.89 Å. The spins form (100) layers 2.0 Å apart, two up and two down. The moments within atomic spheres, whose radii are about 0.4 of each atom's shortest bond and so grow with it, are Ni ±1.72; O ±0.08 and ±0.03 μB.", "This is the lowest state found from six collinear starts. On the structure relaxed from parallel spins, rougher runs with fewer k-points give the states these energies in meV per Ni, by the share of Ni–Ni pairs that are opposed: this order (1/3 at 2.89 Å and 2/3 at 5.00 Å), −2.9; 2/3 at 2.89 Å and 1/3 at 5.00 Å, −0.8; parallel, 0; half at 2.89 Å and half at 5.00 Å, +3.6. With the full k-points, and relaxed only where that promised a gain, this state lies 2.9 meV per Ni below parallel spins. This order promised next to none, so its structure is the one to which the parallel start relaxed. The list leaves out further states, from +4.8 up.", "Occupations of the d shells' natural orbitals, out of 1 for each spin, with U = 6.2 eV on Ni: Ni, majority 1.00 × 5 and minority 1.00 × 3, 0.13 × 2.", "Band gap (PBE+U): 3.57 eV, indirect. The least direct gap is 3.59 eV. That is in the zone of the magnetic cell, which is twice as large as the crystal's primitive cell and folds its bands."]}, "run_times": {"this_calculation": ["PBE+U single point, 8 runs (spin-polarised): from 4 s (14 atoms, 4×4×4 k-mesh) to 9 s (28 atoms, 32 k-points, light settings) on 4 vCPUs (AMD EPYC), summing to 49 s.", "PBE+U single point (28 atoms, 216 k-points, spin-polarised): 28 s on 16 vCPUs (Intel Xeon).", "PBE+U relaxation (14 atoms, 4×4×4 k-mesh, spin-polarised, 6 steps): 6 s on 4 vCPUs (AMD EPYC).", "PBE+U single point (14 atoms, 4×4×4 k-mesh, light settings): 2 s on 4 vCPUs (AMD EPYC).", "PBE+U single point with band energies, 2 runs (28 atoms, 216 k-points, spin-polarised): 21 s (bands at 31 k-points) and 2.0 min (bands at 64 k-points) on 16 vCPUs.", "Together these used 49 vCPU-minutes."]}}